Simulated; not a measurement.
{"formula": "CaRuO4", "space_group": "I4_1/amd", "property": "electronic permittivity and Born charges", "method": {"name": "HSE06 perturbation theory, with the ions held, on the structure from r²SCAN, in its magnetic order", "program": "dft", "known_error": "In our tests of HSE06 on 15 magnetic insulators, beside four in which it gave no value or didn't finish, the electronic permittivity was typically 6% from the measured one, and no crystal's mean error was much over 10%, except in two compounds of Eu, whose values were 20 and 51% too high, but no tested crystal had a moment on a 4d or 5d metal."}, "notes": ["The indices and the reflectance, at normal incidence, hold well below the gap and above the vibrations, and the polarisability is by Clausius and Mossotti's relation. A single permittivity is a mean over directions, and the single index and the reflectance follow from the mean electronic permittivity. The principal indices are listed lowest first, and the birefringence is their spread.", "Tensors have x along a and y in the plane of a and b, and a Born tensor is that of the atom at its site's listed position, with a row for each direction of the field.", "The structure's stability wasn't tested in HSE06.", "The remaining notes are on the crystal's structure and ground state.", "r²SCAN can choose the wrong magnetic order, or give one to a crystal that really has none."], "caution": "Some of these results are doubtful; see the notes after them.", "structure": {"origin_choice": 2, "cell": {"a": 7.367, "c": 6.514}, "sites": [["Ca", "4a", 0, 0.75, 0.125], ["Ru", "4b", 0, 0.25, 0.375], ["O", "16h", 0, 0.0651, 0.2021]], "relaxed_in": "r²SCAN", "starting_structure": "a calculated one from the Alexandria database"}, "values": {"electronic_permittivity": 3.54, "refractive_index": 1.88, "principal_refractive_indices": [1.833, 1.833, 1.977], "birefringence": 0.144, "reflectance_below_the_gap": 0.094, "electronic_polarisability_Å3_per_formula_unit": 9.68, "electronic_permittivity_tensor": [[3.36, 0, 0], [0, 3.36, 0], [0, 0, 3.91]], "born_charges_e": [{"site": "Ca", "mean": 2.97, "tensor": [[2.73, 0, 0], [0, 2.73, 0], [0, 0, 3.45]]}, {"site": "Ru", "mean": 3.63, "tensor": [[3.35, 0, 0], [0, 3.35, 0], [0, 0, 4.19]]}, {"site": "O", "mean": -1.65, "tensor": [[-0.77, 0, 0], [0, -2.27, -1.01], [0, -0.9, -1.91]]}]}, "ground_state": {"method": "r²SCAN", "program": "dft", "energy_above_hull_meV_per_atom": 57, "magnetic_order": "antiferromagnetic"}, "notes_on_the_results": {"notes": ["Where the gap without exact exchange is narrow or closed, as it is here, HSE06's electronic permittivity can be far off.", "The remaining notes are on the crystal's structure and ground state.", "Another structure of this formula, one from OQMD in space group Pbcn, lies 53 meV per atom below the crystal.", "Without a U, the gap in r²SCAN of a compound with moments on an open d shell can be several times too narrow.", "The ground state leaves out spin–orbit coupling, which is strong on Ru, and can change or remove the moments, and with them the order and any gap."]}, "run_times": {"this_property": ["HSE06 single point (12 atoms, 45 k-points, spin-polarised): 25 s on 16 vCPUs (AMD EPYC).", "HSE06 DFPT permittivity and Born charges with their ground state (12 atoms, 45 k-points, further k-points of its own for the field's response, spin-polarised): 2.2 min on 32 vCPUs (AMD EPYC).", "Together these used 77 vCPU-minutes."]}}